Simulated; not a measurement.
{"formula": "BaLa3Ag4", "space_group": "P4/mmm", "property": "electric field gradients and quadrupole couplings", "method": {"name": "r²SCAN", "program": "dft", "known_error": "In our tests on 74 crystals, 83 quadrupole couplings of various elements lay typically 10% from the measured ones, and within 25% four times in five, though small ones can be far off."}, "notes": ["The gradients are for atoms at rest. Vzz is the tensor's principal value of largest size. A coupling is the size of eQVzz/h, for the isotope's tabulated quadrupole moment Q (Stone, IAEA, INDC(NDS)-0833, 2021). A site's number counts its element's sites in the structure's order."], "caution": "Some of these results are doubtful; see the notes after them.", "values": {"sites": {"Ba": {"Vzz_1e21_V_per_m2": null}, "La1": {"Vzz_1e21_V_per_m2": 5.13, "asymmetry": 0.0, "Vzz_axis": "along c", "isotope": "139La", "quadrupole_coupling_size_MHz": 25.5, "highest_NQR_line_MHz": 5.47}, "La2": {"Vzz_1e21_V_per_m2": -4.23, "asymmetry": 0.0, "Vzz_axis": "along c (towards a neighbouring La)", "isotope": "139La", "quadrupole_coupling_size_MHz": 21.1, "highest_NQR_line_MHz": 4.52}, "La3": {"Vzz_1e21_V_per_m2": 0.76, "asymmetry": 0.0, "Vzz_axis": "along c", "isotope": "139La", "quadrupole_coupling_size_MHz": 3.77, "highest_NQR_line_MHz": 0.809}, "Ag": {"Vzz_1e21_V_per_m2": 3.26, "asymmetry": 0.43}}}, "structure": {"cell": {"a": 5.494, "c": 7.694}, "sites": [["Ba", "1a", 0, 0, 0], ["La", "1b", 0, 0, 0.5], ["La", "1c", 0.5, 0.5, 0], ["La", "1d", 0.5, 0.5, 0.5], ["Ag", "4i", 0, 0.5, 0.2718]], "relaxed_in": "r²SCAN", "starting_structure": "a calculated one from the Alexandria database"}, "ground_state": {"method": "r²SCAN", "program": "dft", "energy_above_hull_meV_per_atom": 45, "magnetic_order": "none"}, "notes_on_the_results": {"notes": ["In 10²¹ V/m², Vzz comes out as −0.03 (asymmetry 0.00) at Ba. That isn't given as a value, since it changes much with the k-points.", "At La3, a coarser mesh of k-points changes the gradient by 10%.", "At Ag, a coarser mesh of k-points may change the gradient by up to a quarter, or by 0.04 × 10²¹ V/m² where it is small."]}, "run_times": {"this_property": ["r²SCAN single point with electric field gradients (8 atoms, 1,694 k-points): 18 s on 16 vCPUs (AMD EPYC).", "r²SCAN single point with electric field gradients (8 atoms, 768 k-points): 32 s on 4 vCPUs (AMD EPYC).", "Together these used 6.9 vCPU-minutes."]}}